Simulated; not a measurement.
{"formula": "Y2O3", "space_group": "Ia-3", "property": "a dopant's or impurity's charge states, levels and formation energy", "of": {"defect": "interstitial Na"}, "series": ["Guests between the atoms in Y2O3 (Ia-3)", "Na between the atoms in different crystals"], "results": {"r²SCAN": {"method": {"name": "r²SCAN supercell at one k-point, searched from several starting structures in PBEsol, corrected for its size, and set against HSE06's band edges, with the energies of the states that are stable or nearly so from a larger supercell of 160 atoms", "program": "VASP 6.6.1 for the supercells and the alignment of the band edges, and our DFT code for the host's permittivities, gap in HSE06 and competing phases, with our own scripts for the search, the relaxations and the size correction", "known_error": "As it's run here, against 10 measured levels of interstitials (all in Si or Ge), this method was 0.08 eV off on average, or 7% of the gap (18% at worst), where guessing mid-gap is 27% off. Any that it didn't find in the gap (2) count as at its edge. That passed our mark. The tests of the method as it's run here weren't blind: the calculation, and our rules for which values count, were refined after results on those cases had been seen, though nothing was fitted to them. Formation energies were checked only for 8 interstitial 3d metals in Si, and were 0.43 eV (16%) from measured ones on average, and mostly too low.", "formation_energies": "They are VASP's, all raised by 0.04 eV, which is our DFT code's difference from it on single points at a charge of +1, each with its own elements. That is because VASP's PAW files here are lighter."}, "values": {"host_band_gap_in_HSE06_eV": 5.65, "stable_charges": null, "transition_levels": [{"charges": "+1/0", "above_valence_band_eV": null, "below_conduction_band_eV": null}], "formation_energy_with_fermi_level_at_valence_band_top_eV": {"+1": -2.27, "0": null}, "formation_energy_with_fermi_level_in_mid_gap_eV": 0.55, "growth_for_these_energies": {"favours_the_defect": "most", "chemical_potentials_from_elements_at_0_K_eV": {"Na": 0.0}, "in_equilibrium_with": ["elemental Na"]}}, "bader_charges": {"method": "Bader's partition of r²SCAN's density in our DFT code, on VASP's structures and spins, in units of e. They are usually much smaller than formal charges.", "by_the_cell's_charge": {"+1": {"guest": 0.82, "nearest_neighbours": [{"element": "Y", "count": 6, "mean_charge": 2.19, "in_the_perfect_crystal": 2.21}, {"element": "O", "count": 6, "mean_charge": -1.49, "in_the_perfect_crystal": -1.47}]}, "−1": {"guest": 0.83, "nearest_neighbours": [{"element": "Y", "count": 4, "mean_charge": 1.98, "in_the_perfect_crystal": 2.21}, {"element": "O", "count": 6, "mean_charge": -1.49, "in_the_perfect_crystal": -1.47}]}}}, "second_code": {"method": "Our DFT code repeated the stable states in r²SCAN as single points on VASP's structures and spins, with its own PAW files and its own energies of the elements. It then searched each for a lower electronic state, with the spin free and the atoms held. The structures, the band edges, any change in a larger supercell and any hydrogen-like estimate are taken from the first calculation, so those aren't checked.", "formation_energy_from_the_elements_in_mid_gap": {"VASP_eV": 0.52, "dft_eV": 0.55, "difference_as_percent": 6.9}, "search_by_charge": {"+1": "It found no state more than 0.05 eV lower.", "−1": "It found no state more than 0.05 eV lower."}}}, "HSE06": {"method": {"name": "HSE06 supercell at one k-point, with the atoms relaxed from where r²SCAN left them after a search in PBEsol, and corrected for its size, with r²SCAN's changes of energy in a larger supercell of 160 atoms", "program": "Our DFT code, after the semilocal runs in VASP 6.6.1, with our own scripts for the search, the relaxations and the size correction", "known_error": "As it's run here, against 9 measured levels of interstitials (all in Si or Ge), this method was 0.13 eV off on average, or 12% of the gap (28% at worst), where guessing mid-gap is 26% off. Any that it didn't find in the gap (2) count as at its edge. That missed our pass mark, since it lacked over a fifth of the levels. It gave no value for 1 more. The tests of the method as it's run here weren't blind: the calculation, and our rules for which values count, were refined after results on those cases had been seen, though nothing was fitted to them."}, "values": {"host_band_gap_eV": 5.65, "stable_charges": null, "transition_levels": null}}, "DD-RSH-CAM": {"method": {"name": "DD-RSH-CAM supercell at one k-point, with the atoms relaxed from where r²SCAN left them after a search in PBEsol, and corrected for its size, with r²SCAN's changes of energy in a larger supercell of 160 atoms", "program": "Our DFT code, after the semilocal runs in VASP 6.6.1, with our own scripts for the search, the relaxations and the size correction", "known_error": "As it's run here, against 9 measured levels of interstitials (all in Si or Ge), this method was 0.23 eV off on average, or 20% of the gap (54% at worst), and mostly too high, where guessing mid-gap is 26% off. Any that it didn't find in the gap (2) count as at its edge. That missed our pass mark, since it lacked over a fifth of the levels. It gave no value for 1 more. The tests of the method as it's run here weren't blind: the calculation, and our rules for which values count, were refined after results on those cases had been seen, though nothing was fitted to them."}, "values": {"host_band_gap_eV": 7.08, "stable_charges": null, "transition_levels": null}}}, "agreement": "No functional gave this defect settled charges or levels, so there are none to compare.", "formation_energy_from_the_elements_in_mid_gap": {"about": "The guest comes from its element at 0 K, and any atom that it replaces returns to its own, so no compound limits their chemical potentials. The Fermi level is in the middle of HSE06's gap, and each method has its own lowest charge there. The elements have r²SCAN's structures and magnetic orders in each method, but for weak moments and moves worth under 0.05 eV, and any change that r²SCAN found in a larger supercell is added in each. Unless it's noted otherwise, the r²SCAN and rev-vdW-DF2 values are VASP's, shifted by our DFT code's difference from it on single points in r²SCAN. The HSE06 value comes from the same code and supercells as its levels, with no dispersion forces. The rev-vdW-DF2 value comes from single points in VASP on r²SCAN's structures and spins, at each charge within 0.5 eV of the lowest in r²SCAN. HSE06's and rev-vdW-DF2's formation energies haven't been checked against measurements.", "r²SCAN": {"program": "VASP, shifted towards our DFT code", "charge": 1, "energy_eV": 0.55}, "HSE06": {"no_value": "It isn't settled in this method."}, "rev-vdW-DF2": {"program": "VASP, shifted towards our DFT code", "charge": 1, "energy_eV": 0.75}, "agreement": {"on_the_sign": "they agree", "spread_eV": 0.2, "spread_as_percent_of_the_mean_size": 31}}, "explaining_quantities": {"about": "These are for the first supercell, and the charges that came out stable, except those whose energy is only an estimate. Each functional relaxes from the last one's structure, and stops once it's predicted to gain under 8 meV more (16 in r²SCAN, after its first step), so distances may be a few hundredths of an Å off its own minimum, or still the last one's. One k-point can split bonds that should be equal, by as much as 6% for a soft centre in a narrow gap, and so a splitting of that size doesn't show a real distortion. A guest's move off its site may be false too. Orbitals are Kohn–Sham ones at the supercell's one k-point, which misses the band edges, and count from that functional's own valence-band top with no correction for the cell's charge, so they aren't transition levels. The nearest atoms needn't all be bonded.", "host_band_edges_on_r²SCAN's_structure_with_the_mean_potentials_aligned": {"r²SCAN": {"valence_band_top_eV": 0.0, "conduction_band_bottom_eV": 4.67}, "HSE06": {"valence_band_top_eV": -0.74, "conduction_band_bottom_eV": 4.92}}, "host_static_permittivity_in_r²SCAN_principal_values": [12.8, 12.8, 12.8], "r²SCAN": {"moments_and_shares": "within VASP's atomic spheres", "by_charge": {"+1": {"is_settled": false, "no_atom_moved_in_this_functional": true, "nearest_atoms_Å": {"O": [2.3, 2.3, 2.3, 2.3, 2.3, 2.31], "Y": [2.79, 2.79, 2.79, 2.8, 2.8, 2.8]}, "largest_move_of_a_host_atom_Å": 0.12, "the_cell's_moment_μB": 0, "highest_filled_orbital": {"eV": -0.06, "percent_on_the_guest": 0}, "lowest_empty_orbital": {"eV": 4.94, "percent_on_the_guest": 0}}, "-1": {"is_settled": false, "nearest_atoms_Å": {"O": [2.29, 2.3, 2.3, 2.46, 2.47, 2.47], "Y": [2.69, 2.72, 2.72, 2.72]}, "largest_move_of_a_host_atom_Å": 0.54, "the_cell's_moment_μB": 0, "highest_filled_orbital": {"eV": 4.05, "percent_on_the_guest": 0}, "lowest_empty_orbital": {"eV": 4.94, "percent_on_the_guest": 0}}}}, "HSE06": {"moments_and_shares": "Hirshfeld's and Voronoi's, in our DFT code", "by_charge": {"+1": {"is_settled": false, "nearest_atoms_Å": {"O": [2.31, 2.31, 2.31, 2.31, 2.31, 2.31], "Y": [2.79, 2.79, 2.79, 2.79, 2.79, 2.79]}, "largest_move_of_a_host_atom_Å": 0.12, "the_cell's_moment_μB": 0, "highest_filled_orbital": {"eV": -0.06, "percent_on_the_guest": 0}, "lowest_empty_orbital": {"eV": 5.98, "percent_on_the_guest": 1}}, "-1": {"is_settled": false, "nearest_atoms_Å": {"O": [2.3, 2.3, 2.31, 2.47, 2.48, 2.48], "Y": [2.68, 2.72, 2.73, 2.73]}, "largest_move_of_a_host_atom_Å": 0.54, "the_cell's_moment_μB": 0, "highest_filled_orbital": {"eV": 4.61, "percent_on_the_guest": 1}, "lowest_empty_orbital": {"eV": 5.95, "percent_on_the_guest": 0}}}}, "DD-RSH-CAM": {"moments_and_shares": "Hirshfeld's and Voronoi's, in our DFT code", "by_charge": {"+1": {"is_settled": false, "nearest_atoms_Å": {"O": [2.3, 2.31, 2.3, 2.31, 2.31, 2.31], "Y": [2.78, 2.79, 2.79, 2.79, 2.79, 2.79]}, "largest_move_of_a_host_atom_Å": 0.11, "the_cell's_moment_μB": 0, "highest_filled_orbital": {"eV": -0.06, "percent_on_the_guest": 0}, "lowest_empty_orbital": {"eV": 7.43, "percent_on_the_guest": 1}}, "-1": {"is_settled": false, "nearest_atoms_Å": {"O": [2.3, 2.3, 2.3, 2.48, 2.48, 2.49], "Y": [2.68, 2.72, 2.72, 2.73]}, "largest_move_of_a_host_atom_Å": 0.53, "the_cell's_moment_μB": 0, "highest_filled_orbital": {"eV": 5.21, "percent_on_the_guest": 1}, "lowest_empty_orbital": {"eV": 7.41, "percent_on_the_guest": 0}}}}}, "structure": {"host": {"relaxed_in": "r²SCAN", "relaxed_by": "our DFT code", "cell": {"a": 10.609}, "sites": [["Y", "8a", 0, 0, 0], ["Y", "24d", 0.2826, 0, 0.25], ["O", "48e", 0.0983, 0.1408, 0.6299]], "starting_structure": "a measured one from the Crystallography Open Database"}, "defect_in_r²SCAN": {"supercell_vectors_Å": [[0.0, 0.0, -10.609], [0.0, 10.609, 0.0], [10.609, 0.0, 0.0]], "the_16_nearest_atoms_from_the_guest_by_charge_Å": {"+1, not settled": [["O", 1.27, -1.56, -1.12], ["O", 1.56, 1.12, 1.27], ["O", -1.12, -1.27, 1.56], ["O", -1.56, -1.12, -1.27], ["O", -1.28, 1.56, 1.12], ["O", 1.11, 1.28, -1.56], ["Y", -0.35, -2.77, -0.02], ["Y", 2.77, 0.02, -0.35], ["Y", -0.02, 0.35, 2.77], ["Y", 0.02, -0.35, -2.77], ["Y", -2.77, -0.01, 0.35], ["Y", 0.35, 2.78, 0.02], ["O", 1.27, -3.71, 1.15], ["O", 3.71, -1.15, 1.27], ["O", 1.15, -1.27, 3.71], ["O", -1.16, 1.28, -3.72]], "-1, not settled": [["O", 0.23, 0.13, -2.28], ["O", 0.12, -2.28, 0.24], ["O", -2.28, 0.23, 0.13], ["O", 2.45, 0.14, -0.15], ["O", -0.15, 2.46, 0.15], ["O", 0.14, -0.15, 2.46], ["Y", -1.56, -1.55, -1.55], ["Y", 1.5, 1.83, -1.33], ["Y", 1.82, -1.34, 1.51], ["Y", -1.34, 1.5, 1.83], ["O", -0.1, -2.8, -2.66], ["O", -2.67, -0.1, -2.79], ["O", -2.8, -2.67, -0.09], ["Y", -1.23, 1.41, -3.54], ["Y", 1.41, -3.55, -1.22], ["Y", -3.55, -1.23, 1.41]]}}}, "notes": {"on all the methods": ["Charges from +1 to −1 were calculated, in a supercell of 80 atoms whose images lie 10.6 Å apart. There, at one mean-value k-point, away from Γ, VASP relaxed 47 defect structures with PBEsol, and then, with r²SCAN, the best at each charge that the defect held. A relaxation stops, often at its first step in the second functional, once it is predicted to gain under 4 meV more in the first or 8 meV in the second (16 after its first step), and that gain is counted. One that runs out of steps may have up to 50 meV left. The size correction (after Kumagai and Oba) uses a static permittivity of 12.8. Of the structures in PBEsol, 36 began from random places, at charges of +1, 0 and −1. Where PBEsol left other forms near the best there, the lowest few were relaxed in r²SCAN too. Last, two in PBEsol began from the best structure of a nearby charge. That stage found no clearly lower state that is counted.", "At a charge of −1 the defect has more electrons than its kind usually holds. The extra electrons may be trapped on the host's atoms beside it, and no run shows whether they would be lower if trapped far away.", "Only its likeliest places and some random ones were calculated, so a lower one may have been missed.", "A guest that takes a host atom's site, and leaves that atom between the others, can count as this defect too, but the search often misses such forms. The values aren't compared with those of the two as separate defects, which may cost less.", "Only the nearest neighbours are listed, so longer bonds may be left out.", "Every value leaves out spin–orbit coupling, which in r²SCAN hardly changes the host's gap.", "The host was relaxed with its symmetry kept. On a coarser k-mesh that both codes took, VASP's gap with the supercell's PAW files differs from our DFT code's in HSE06 by −0.007 eV (−0.1%), and in DD-RSH-CAM by −0.018 eV (−0.3%).", "DD-RSH-CAM's share of exact exchange comes from the electronic permittivity in r²SCAN, and wasn't made self-consistent. Fitted to the screening in the random-phase approximation on r²SCAN's bands, its inverse range is 1.37 Å⁻¹.", "The search can still miss a lower structure. In 91 settled defects of a random sample, twelve further random starting structures at each charge that they held lowered the least energy at some Fermi level by over 0.1 eV in 11, in r²SCAN's first supercell. The median of those falls was 0.4 eV (17% of the gap), and the largest 1.9 eV. Counting unstable charges too, 27 of 424 states fell by over 0.1 eV. This record's values include no such further random structures.", "To scale any error here, 0.1 eV is 1.8% of this crystal's gap in HSE06. The tests and other runs of ours that the methods' notes cite mostly used earlier builds of the programs."], "on r²SCAN": ["Aligned by the mean electrostatic potential, HSE06's valence-band top lies 0.74 eV below r²SCAN's, and its conduction-band bottom 0.24 eV above r²SCAN's, whose gap is 4.67 eV with the supercell's settings. Unless it is said below, a deep level stays put while those edges move, so its depth changes by that edge's shift.", "With r²SCAN, VASP also relaxed the states that are stable or nearly so in a larger supercell, of 160 atoms whose images lie 15.0 Å apart, and corrected them likewise. That changed their energies by −0.01 eV at +1 and +0.10 eV at −1. The results include those changes, while the structures are the first cell's. Any other charge takes the change of the nearest one that was repeated. Counting from the valence-band top, the first cell alone gave (+1/−1) unsettled at 5.21 eV.", "The level (+1/0) isn't settled: at a charge of 0, the search for a trapped electron found, as its lowest, one that has at most a quarter of its orbital on any one atom, and whose depth this method can't give. Such a carrier can still be a small polaron that one atom shares with its neighbours. By r²SCAN or r²SCAN+rVV10, with the self-interaction taken out, most that we examined had over two thirds of their orbital on seven atoms.", "At a charge of +1, it has 6 O at 2.30 Å and 6 Y at 2.79 Å. At a charge of −1, it has 6 O at 2.29 to 2.47 Å and 4 Y at 2.69 to 2.72 Å.", "These further numbers aren't settled. A state at a charge of 0 isn't counted, since a carrier might trap itself more deeply. If it is counted, then by r²SCAN's own states, at +1, 0 and −1, (+1/0) lies 0.61 eV below the conduction-band bottom, and (0/−1) lies 0.17 eV below the conduction-band bottom. At a charge of 0 the search for a trapped electron found one that is bound by 0.79 eV, but only 23% of it lies on its leading atom. The distortion that traps the electron costs 1.22 eV, so that its light would peak at 3.64 eV.", "A charge more negative than 0 would be unusual for this defect, and isn't counted. Whether a charge more negative than 0 is stable isn't known, since that turns on an energy that this method can't give.", "These numbers aren't settled, and are only for information. The charges that came out stable are +1 and −1. With the Fermi level at the valence-band top, the formation energy came out at 3.33 eV or less at a charge of 0 and 8.25 eV at −1. A bound isn't a run's energy, but that of the next charge with a weakly bound carrier added. Counted from the valence-band top, the runs put the level (+1/−1) at 5.26 eV.", "With the Fermi level less than 2.27 eV above the valence-band top its energy is below zero, so it would form until it had pushed the Fermi level back.", "HSE06 often makes so wide a gap too narrow, by a few tenths of an eV or, in the widest, by over 2 eV, so levels may lie further from one edge or both than is given, and one just inside the true gap may be missed. The edges' error also passes into the formation energies of charged states, and of those with a shallow or localised carrier.", "The chemical potentials rest on energies at 0 K in r²SCAN, by our DFT code, of the elements, the host and any competing phases, each relaxed within its symmetry and searched for lower magnetic states in small cells. Those phases were picked from lists of known and predicted crystals by earlier calculations and learned potentials' estimates, so one may have been missed. Unmeasured cells that seem to be only the host with a little of the guest weren't counted.", "Between the charges +1 and −1 this Na's Bader charge changes by only 0.01 e, so the carriers that make that difference probably lie mostly on the host's atoms."], "on HSE06": ["Our DFT code then relaxed the perfect cell and three of the defect's structures in HSE06, on the same lattice. The perfect cell's atoms hardly moved. The valence-band top and the gap of 5.65 eV are HSE06's by our DFT code for the crystal's own cell, whose atoms were relaxed likewise, but on a k-mesh and with its symmetry kept. That hardly changed the gap.", "The study in r²SCAN has these doubts. A charge more negative than 0 would be unusual for this defect, and isn't counted. Whether a charge more negative than 0 is stable isn't known, since that turns on an energy that this method can't give. The hybrid started only from its structures, so a level beside a charge of −1 isn't settled here either.", "At each structure's end our DFT code searched for a lower electronic state, with the net spin free. The atoms were held in that search, so it can miss a state that is lower only once they have moved. For the states that count it found none more than 0.03 eV lower.", "With r²SCAN, VASP also relaxed the states that are stable or nearly so in a larger supercell, of 160 atoms whose images lie 15.0 Å apart, and corrected them likewise. That changed their energies by −0.01 eV at +1 and +0.10 eV at −1. HSE06 wasn't run in that cell, and its energies at those charges are given the same changes. Any other charge takes the change of the nearest one that was repeated.", "As the Fermi level rises through the gap, the defect's charge seems to go from +1 to −1. (+1/−1) isn't settled: at a charge of 0, the search for a trapped electron found, as its lowest, one that has at most a quarter of its orbital on any one atom, and whose depth this method can't give. Such a carrier can still be a small polaron that one atom shares with its neighbours. By r²SCAN or r²SCAN+rVV10, with the self-interaction taken out, most that we examined had over two thirds of their orbital on seven atoms. Whatever that state's energy, the charges +1 and −1 cross 5.31 eV above the valence-band top and 0.35 eV below the conduction-band bottom, so the donor level is at least that deep. The charge of −1 may not be stable at all, since the state at a charge of 0 may lie lower.", "Counting from the valence-band top, the study from r²SCAN's energies, in the same gap, has (+1/−1) unsettled at 5.26 eV. Not all of that study's levels are settled.", "At a charge of +1, it has 6 O at 2.31 Å and 6 Y at 2.79 Å. At a charge of −1, it has 6 O at 2.30 to 2.48 Å and 4 Y at 2.68 to 2.73 Å.", "The defect's own relaxation in HSE06 gained 0.00 eV at +1 and 0.02 eV at −1.", "These further numbers aren't settled. A state at a charge of 0 isn't counted, since a carrier is held only weakly or loosely, and a distortion that wasn't calculated might trap it. If it is counted, then by HSE06's own states, at +1, 0 and −1, (+1/0) lies 0.53 eV below the conduction-band bottom, and (0/−1) lies 0.17 eV below the conduction-band bottom.", "HSE06 often makes so wide a gap too narrow, by a few tenths of an eV or, in the widest, by over 2 eV, so levels may lie further from one edge or both than is given, and one just inside the true gap may be missed."], "on DD-RSH-CAM": ["Our DFT code then relaxed the perfect cell and three of the defect's structures in DD-RSH-CAM, on the same lattice. The perfect cell's atoms moved by up to 0.01 Å, which gained 0.03 eV, and the defect's structures were given the same moves beforehand. The valence-band top and the gap of 7.08 eV are DD-RSH-CAM's by our DFT code for the crystal's own cell, whose atoms were relaxed likewise, but on a k-mesh and with its symmetry kept. That hardly changed the gap. DD-RSH-CAM's share of exact exchange falls from 100% at short range to 27% at long range, which is the inverse of the crystal's electronic permittivity, and is half way between at 0.3 Å.", "The study in r²SCAN has these doubts. A charge more negative than 0 would be unusual for this defect, and isn't counted. Whether a charge more negative than 0 is stable isn't known, since that turns on an energy that this method can't give. The hybrid started only from its structures, so a level beside a charge of −1 isn't settled here either.", "At each structure's end our DFT code searched for a lower electronic state, with the net spin free. The atoms were held in that search, so it can miss a state that is lower only once they have moved. For the states that count it found none more than 0.03 eV lower.", "With r²SCAN, VASP also relaxed the states that are stable or nearly so in a larger supercell, of 160 atoms whose images lie 15.0 Å apart, and corrected them likewise. That changed their energies by −0.01 eV at +1 and +0.10 eV at −1. DD-RSH-CAM wasn't run in that cell, and its energies at those charges are given the same changes. Any other charge takes the change of the nearest one that was repeated.", "As the Fermi level rises through the gap, the defect's charge seems to go from +1 to −1. (+1/−1) isn't settled: at a charge of 0, the search for a trapped electron found, as its lowest, one that has at most a quarter of its orbital on any one atom, and whose depth this method can't give. Such a carrier can still be a small polaron that one atom shares with its neighbours. By r²SCAN or r²SCAN+rVV10, with the self-interaction taken out, most that we examined had over two thirds of their orbital on seven atoms. Whatever that state's energy, the charges +1 and −1 cross 6.41 eV above the valence-band top and 0.67 eV below the conduction-band bottom, so the donor level is at least that deep. The charge of −1 may not be stable at all, since the state at a charge of 0 may lie lower.", "Counting from the valence-band top, the study from r²SCAN's energies, in HSE06's gap of 5.7 eV, has (+1/−1) unsettled at 5.26 eV. Not all of that study's levels are settled.", "At a charge of +1, it has 6 O at 2.31 Å and 6 Y at 2.79 Å. At a charge of −1, it has 6 O at 2.30 to 2.49 Å and 4 Y at 2.68 to 2.73 Å.", "The defect's own relaxation in DD-RSH-CAM gained 0.00 eV at +1 and 0.03 eV at −1.", "These further numbers aren't settled. A state at a charge of 0 isn't counted, since a carrier is held only weakly or loosely, and a distortion that wasn't calculated might trap it. If it is counted, then by DD-RSH-CAM's own states, at +1, 0 and −1, (+1/0) lies 0.83 eV below the conduction-band bottom, and (0/−1) lies 0.51 eV below the conduction-band bottom.", "In our tests on oxides of Zn, Cd or main-group metals, DD-RSH-CAM's gap was usually wider than the measured one, in nine of them by 0.7 eV on average. So this gap may be too wide, and levels may lie nearer one edge or both than is given."]}, "run_times": ["HSE06 single point, with a search for lower states, in our DFT code (80 atoms): 388 s on 8 vCPUs (AMD EPYC).", "HSE06 relaxation, with a search for lower states, in our DFT code (80 atoms): 232 s on 8 vCPUs (AMD EPYC).", "HSE06 band edges of the host in our DFT code (40 atoms): 54 s on 16 vCPUs (AMD EPYC).", "HSE06 relaxation of the host's own cell in our DFT code (40 atoms): 318 s on 8 vCPUs (Intel Xeon).", "HSE06 band edges of the host in our DFT code (40 atoms): 151 s on 8 vCPUs (Intel Xeon).", "HSE06 relaxation, with a search for lower states, in our DFT code, 3 runs (81 atoms): 17 to 28 s each on one H200.", "DD-RSH-CAM single point, with a search for lower states, in our DFT code (80 atoms): 528 s on 8 vCPUs (AMD EPYC).", "DD-RSH-CAM relaxation, with a search for lower states, in our DFT code (80 atoms): 414 s on 8 vCPUs (AMD EPYC).", "DD-RSH-CAM band edges of the host in our DFT code (40 atoms): 93 s on 16 vCPUs (AMD EPYC).", "DD-RSH-CAM relaxation of the host's own cell in our DFT code (40 atoms): 278 s on 8 vCPUs (AMD EPYC).", "DD-RSH-CAM band edges of the host in our DFT code (40 atoms): 675 s on 8 vCPUs (Intel Xeon).", "DD-RSH-CAM relaxation, with a search for lower states, in our DFT code, 3 runs (81 atoms): 28 to 48 s each on one H200.", "HSE06 single point of a reference in our DFT code (1 atoms): 18 s on 8 vCPUs (AMD EPYC).", "r²SCAN single point, with a search for lower states, in our DFT code, 3 runs (80 to 81 atoms): 51 to 112 s each on 8 vCPUs (AMD EPYC).", "r²SCAN single point of a reference in our DFT code (1 atoms): 4 s on 8 vCPUs (AMD EPYC)."]}